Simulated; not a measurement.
{"material": "TiN(001) on NiSi₂(110) (fluorite structure)", "family": "metal films on silicides and a germanide", "design": {"metal": "TiN(001)", "substrate": "NiSi2(110)"}, "interface": "TiN(001) on NiSi₂(110) (fluorite structure)", "metal_structure": "rock salt", "model": "A clean film on a clean face, at 0 K. It is strained to a common cell with at least six of its atoms to a layer, and never to a smaller one or a multiple of that, even where the two lattices match, so it usually meets the face at many different sites. The work of adhesion is the work to part them, or twice the metal's surface energy if that is less. The contact angle follows from it by the Young–Dupré equation.", "method": "r²SCAN+rVV10 with PAW at 450 eV, in the DFT code. The learned potential PET-MAD searched for the face's reconstruction and the film's placing, and DFT relaxed the lowest that it found, with the ceramic's lower half held and the film's outer layers rigid. There is no dipole correction. Each material's crystal and surface energy, and an insulator's band edges, were calculated once beforehand, and aren't among this design's timed runs.", "check_against_measurements": {"summary": "No measurement of wetting was found for these crystals, so the values are unchecked. On insulating oxides and halides, the same method's changes were 0.73 J/m² off, against 0.84 for predicting none.", "properties": {}}, "warnings": ["The film is perfectly ordered, and none of its elements is let gather at a face. Its contact angle is only formal."], "work_of_adhesion_J_per_m2": 1.66, "work_to_part_J_per_m2": 1.66, "work_to_part_before_sides_relax_J_per_m2": 2.62, "work_to_part_by_PET_MAD_J_per_m2": 0.77, "given_back_as_sides_relax_J_per_m2": {"film": 0.91, "ceramic": 0.05}, "contact_angle_degrees": 94, "metal_surface_energy_J_per_m2": 1.78, "ceramic_surface_energy_mean_of_both_faces_J_per_m2": 1.48, "first_layer_above_highest_ceramic_atom_angstrom": 2.53, "first_layer_to_nearest_ceramic_atom": {"N–Ni": {"least_angstrom": 3.02, "mean_angstrom": 3.33, "film_atoms": 9, "film_atoms_near_the_least": 7, "near_means_within_angstrom": 0.35}, "N–Si": {"least_angstrom": 2.91, "mean_angstrom": 2.99, "film_atoms": 9, "film_atoms_near_the_least": 9, "near_means_within_angstrom": 0.35}, "Ti–Ni": {"least_angstrom": 2.89, "mean_angstrom": 3.19, "film_atoms": 9, "film_atoms_near_the_least": 7, "near_means_within_angstrom": 0.35}, "Ti–Si": {"least_angstrom": 2.62, "mean_angstrom": 2.81, "film_atoms": 9, "film_atoms_near_the_least": 7, "near_means_within_angstrom": 0.35}}, "in_the_top_angstrom_of_a_cell_of_the_bare_face": "2 Si and 1 Ni", "area_angstrom2": 81.8, "film_principal_strains": [0.0389, -0.0205], "angle_as_laid_between_film_shortest_in_plane_bond_and_face_shortest_repeat_degrees": 35.3, "k_mesh": [4, 2, 1], "crystals": ["NiSi₂ is indexed in Fm-3m, with a = 5.376 Å, as DFT relaxed it. It started from the Crystallography Open Database's entry 1537763, which PET-MAD relaxed first."], "structure_relaxed_by_PET_MAD": {"cell_angstrom": [[3.802, 5.376, 0.0], [-11.405, 5.376, 0.0], [0.0, 0.0, 27.694]], "elements": ["Ni", "Ni", "Ni", "Ni", "Si", "Si", "Si", "Si", "Si", "Si", "Si", "Si", "Ni", "Ni", "Ni", "Ni", "Si", "Si", "Si", "Si", "Si", "Si", "Si", "Si", "Ni", "Ni", "Ni", "Ni", "Si", "Si", "Si", "Si", "Si", "Si", "Si", "Si", "Ni", "Ni", "Ni", "Ni", "Si", "Si", "Si", "Si", "Si", "Si", "Si", "Si", "Ni", "Ni", "Ni", "Ni", "Si", "Si", "Si", "Si", "Si", "Si", "Si", "Si", "Ti", "Ti", "Ti", "Ti", "Ti", "Ti", "Ti", "Ti", "Ti", "N", "N", "N", "N", "N", "N", "N", "N", "N", "Ti", "Ti", "Ti", "Ti", "Ti", "Ti", "Ti", "Ti", "Ti", "N", "N", "N", "N", "N", "N", "N", "N", "N", "Ti", "Ti", "Ti", "Ti", "Ti", "Ti", "Ti", "Ti", "Ti", "N", "N", "N", "N", "N", "N", "N", "N", "N", "Ti", "Ti", "Ti", "Ti", "Ti", "Ti", "Ti", "Ti", "Ti", "N", "N", "N", "N", "N", "N", "N", "N", "N"], "positions_angstrom": [[-5.705, 8.063, 5.594], [-1.903, 8.063, 5.594], [1.898, 2.687, 5.594], [-1.903, 2.687, 5.594], [-7.606, 6.635, 5.5], [-3.804, 6.635, 5.5], [-0.002, 1.258, 5.5], [-0.002, 6.635, 5.5], [-7.606, 9.492, 5.5], [-7.606, 4.116, 5.5], [-0.002, 4.116, 5.5], [-3.804, 4.116, 5.5], [-7.602, 5.376, 7.509], [-3.801, 5.376, 7.509], [-11.404, 5.376, 7.509], [0.001, 5.376, 7.509], [-5.702, 9.407, 7.402], [-5.702, 4.031, 7.402], [1.901, 4.031, 7.402], [-1.9, 4.031, 7.402], [-5.702, 6.721, 7.402], [-1.901, 6.721, 7.402], [-9.504, 6.721, 7.402], [-1.901, 1.345, 7.402], [-5.702, 8.064, 9.35], [-5.702, 2.688, 9.35], [1.901, 2.688, 9.35], [-1.901, 2.688, 9.35], [-7.603, 6.72, 9.35], [-3.802, 6.72, 9.35], [0.0, 1.344, 9.35], [0.0, 6.72, 9.35], [-7.603, 9.408, 9.35], [-7.603, 4.032, 9.35], [0.0, 4.032, 9.35], [-3.802, 4.032, 9.35], [-7.596, 5.372, 11.21], [-3.809, 5.378, 11.205], [3.806, 5.377, 11.236], [-0.002, 5.373, 11.23], [-5.702, 9.408, 11.267], [-5.694, 4.012, 11.303], [1.901, 4.035, 11.26], [-1.904, 4.025, 11.291], [-5.707, 6.736, 11.306], [-1.898, 6.714, 11.264], [-9.498, 6.724, 11.287], [-1.898, 1.339, 11.26], [-5.676, 8.111, 13.104], [-5.719, 2.631, 13.096], [-9.507, 8.099, 13.075], [-1.896, 2.647, 13.08], [-7.593, 6.698, 13.185], [-3.82, 6.639, 13.164], [0.02, 1.32, 13.223], [-0.01, 6.678, 13.184], [-7.588, 9.437, 13.186], [-7.57, 4.104, 13.163], [-0.014, 4.054, 13.215], [-3.812, 4.056, 13.177], [-3.372, 11.026, 15.8], [-3.767, 8.081, 15.493], [-0.364, 10.522, 15.803], [-6.331, 11.728, 15.814], [-6.691, 8.667, 15.834], [-9.268, 12.258, 15.837], [-5.868, 14.655, 15.841], [-12.252, 12.89, 15.82], [-8.806, 15.199, 15.821], [-2.088, 9.292, 15.905], [-2.472, 6.266, 15.893], [-10.522, 14.054, 15.921], [-5.065, 9.905, 15.894], [-1.646, 12.257, 15.908], [-8.017, 10.482, 15.931], [-4.614, 12.87, 15.924], [-10.917, 11.062, 15.927], [-7.569, 13.462, 15.948], [-1.633, 12.273, 17.945], [-2.096, 9.272, 17.942], [-2.511, 6.312, 17.961], [-4.606, 12.853, 17.974], [-5.022, 9.861, 17.964], [-7.568, 13.461, 17.988], [-7.984, 10.471, 17.977], [-10.532, 14.07, 17.972], [-10.953, 11.078, 17.974], [-3.341, 11.067, 17.922], [-3.765, 8.084, 17.918], [-0.388, 10.478, 17.923], [-6.301, 11.67, 17.927], [-6.715, 8.676, 17.932], [-9.26, 12.269, 17.938], [-5.874, 14.653, 17.939], [-12.22, 12.869, 17.928], [-8.833, 15.253, 17.926], [-3.342, 11.071, 20.082], [-3.764, 8.084, 20.082], [-0.385, 10.474, 20.082], [-6.299, 11.669, 20.082], [-6.721, 8.682, 20.082], [-9.256, 12.266, 20.082], [-5.876, 14.655, 20.082], [-12.212, 12.863, 20.082], [-8.833, 15.253, 20.082], [-2.075, 9.279, 20.082], [-2.497, 6.292, 20.082], [-10.523, 14.058, 20.082], [-5.032, 9.877, 20.082], [-1.652, 12.266, 20.082], [-7.988, 10.474, 20.082], [-4.609, 12.863, 20.082], [-10.945, 11.071, 20.082], [-7.566, 13.461, 20.082], [-1.652, 12.266, 22.194], [-2.075, 9.279, 22.194], [-2.497, 6.292, 22.194], [-4.609, 12.863, 22.194], [-5.032, 9.876, 22.194], [-7.566, 13.461, 22.194], [-7.988, 10.474, 22.194], [-10.523, 14.058, 22.194], [-10.945, 11.071, 22.194], [-3.342, 11.071, 22.194], [-3.764, 8.084, 22.194], [-0.385, 10.474, 22.194], [-6.299, 11.669, 22.194], [-6.721, 8.682, 22.194], [-9.256, 12.266, 22.194], [-5.876, 14.655, 22.194], [-12.212, 12.863, 22.194], [-8.833, 15.253, 22.194]]}, "structure_relaxed_by_DFT": {"cell_angstrom": [[3.802, 5.376, 0.0], [-11.405, 5.376, 0.0], [0.0, 0.0, 27.694]], "elements": ["Ni", "Ni", "Ni", "Ni", "Si", "Si", "Si", "Si", "Si", "Si", "Si", "Si", "Ni", "Ni", "Ni", "Ni", "Si", "Si", "Si", "Si", "Si", "Si", "Si", "Si", "Ni", "Ni", "Ni", "Ni", "Si", "Si", "Si", "Si", "Si", "Si", "Si", "Si", "Ni", "Ni", "Ni", "Ni", "Si", "Si", "Si", "Si", "Si", "Si", "Si", "Si", "Ni", "Ni", "Ni", "Ni", "Si", "Si", "Si", "Si", "Si", "Si", "Si", "Si", "Ti", "Ti", "Ti", "Ti", "Ti", "Ti", "Ti", "Ti", "Ti", "N", "N", "N", "N", "N", "N", "N", "N", "N", "Ti", "Ti", "Ti", "Ti", "Ti", "Ti", "Ti", "Ti", "Ti", "N", "N", "N", "N", "N", "N", "N", "N", "N", "Ti", "Ti", "Ti", "Ti", "Ti", "Ti", "Ti", "Ti", "Ti", "N", "N", "N", "N", "N", "N", "N", "N", "N", "Ti", "Ti", "Ti", "Ti", "Ti", "Ti", "Ti", "Ti", "Ti", "N", "N", "N", "N", "N", "N", "N", "N", "N"], "positions_angstrom": [[-5.705, 8.063, 5.594], [-1.903, 8.063, 5.594], [1.898, 2.687, 5.594], [-1.903, 2.687, 5.594], [-7.606, 6.635, 5.5], [-3.804, 6.635, 5.5], [-0.002, 1.258, 5.5], [-0.002, 6.635, 5.5], [-7.606, 9.492, 5.5], [-7.606, 4.116, 5.5], [-0.002, 4.116, 5.5], [-3.804, 4.116, 5.5], [-7.602, 5.376, 7.509], [-3.801, 5.376, 7.509], [-11.404, 5.376, 7.509], [0.001, 5.376, 7.509], [-5.702, 9.407, 7.402], [-5.702, 4.031, 7.402], [1.901, 4.031, 7.402], [-1.9, 4.031, 7.402], [-5.702, 6.721, 7.402], [-1.901, 6.721, 7.402], [-9.504, 6.721, 7.402], [-1.901, 1.345, 7.402], [-5.702, 8.064, 9.35], [-5.702, 2.688, 9.35], [1.901, 2.688, 9.35], [-1.901, 2.688, 9.35], [-7.603, 6.72, 9.35], [-3.802, 6.72, 9.35], [0.0, 1.344, 9.35], [0.0, 6.72, 9.35], [-7.603, 9.408, 9.35], [-7.603, 4.032, 9.35], [0.0, 4.032, 9.35], [-3.802, 4.032, 9.35], [-7.594, 5.381, 11.207], [-3.804, 5.374, 11.204], [3.804, 5.372, 11.251], [0.002, 5.379, 11.248], [-5.695, 9.404, 11.266], [-5.695, 4.02, 11.283], [1.899, 4.033, 11.248], [-1.89, 4.03, 11.269], [-5.703, 6.734, 11.285], [-1.903, 6.725, 11.265], [-9.511, 6.722, 11.266], [-1.893, 1.343, 11.249], [-5.686, 8.092, 13.094], [-5.704, 2.662, 13.09], [-9.512, 8.086, 13.066], [-1.882, 2.665, 13.069], [-7.594, 6.703, 13.162], [-3.815, 6.639, 13.155], [0.014, 1.341, 13.211], [-0.011, 6.72, 13.177], [-7.586, 9.403, 13.181], [-7.574, 4.116, 13.155], [-0.003, 4.035, 13.206], [-3.802, 4.054, 13.158], [-3.37, 11.027, 15.682], [-3.773, 8.08, 15.356], [-0.369, 10.51, 15.683], [-6.334, 11.718, 15.67], [-6.708, 8.697, 15.732], [-9.256, 12.254, 15.702], [-5.884, 14.656, 15.696], [-12.241, 12.848, 15.723], [-8.808, 15.202, 15.674], [-2.095, 9.301, 15.838], [-2.461, 6.247, 15.798], [-10.531, 14.039, 15.839], [-5.081, 9.917, 15.798], [-1.647, 12.239, 15.84], [-8.032, 10.486, 15.846], [-4.61, 12.879, 15.839], [-10.908, 11.051, 15.842], [-7.572, 13.457, 15.856], [-1.639, 12.268, 17.819], [-2.098, 9.27, 17.818], [-2.513, 6.305, 17.84], [-4.614, 12.845, 17.838], [-5.025, 9.86, 17.841], [-7.57, 13.458, 17.86], [-7.987, 10.471, 17.844], [-10.53, 14.072, 17.838], [-10.956, 11.068, 17.843], [-3.346, 11.071, 17.826], [-3.77, 8.082, 17.83], [-0.392, 10.469, 17.826], [-6.308, 11.669, 17.821], [-6.724, 8.676, 17.833], [-9.263, 12.269, 17.832], [-5.879, 14.647, 17.832], [-12.22, 12.864, 17.83], [-8.834, 15.247, 17.821], [-3.347, 11.068, 19.973], [-3.769, 8.082, 19.973], [-0.39, 10.471, 19.973], [-6.303, 11.666, 19.973], [-6.726, 8.679, 19.973], [-9.26, 12.263, 19.973], [-5.881, 14.653, 19.973], [-12.217, 12.861, 19.973], [-8.838, 15.25, 19.973], [-2.08, 9.276, 19.973], [-2.502, 6.29, 19.973], [-10.527, 14.055, 19.973], [-5.036, 9.874, 19.973], [-1.657, 12.263, 19.973], [-7.993, 10.471, 19.973], [-4.614, 12.861, 19.973], [-10.95, 11.069, 19.973], [-7.571, 13.458, 19.973], [-1.657, 12.263, 22.086], [-2.08, 9.276, 22.086], [-2.502, 6.29, 22.086], [-4.614, 12.861, 22.086], [-5.036, 9.874, 22.086], [-7.571, 13.458, 22.086], [-7.993, 10.471, 22.086], [-10.527, 14.055, 22.086], [-10.95, 11.068, 22.086], [-3.347, 11.068, 22.086], [-3.769, 8.082, 22.086], [-0.39, 10.471, 22.086], [-6.303, 11.666, 22.086], [-6.726, 8.679, 22.086], [-9.26, 12.263, 22.086], [-5.881, 14.653, 22.086], [-12.217, 12.861, 22.086], [-8.838, 15.25, 22.086]]}, "run_times": ["search of a film's placings with PET-MAD (132 atoms): 125 s on 16 vCPUs (AMD EPYC).", "r²SCAN+rVV10 relaxation of a slab, 5 runs (60 to 132 atoms): 29 to 283 s each on 16 vCPUs (AMD EPYC, Intel Xeon)."]}